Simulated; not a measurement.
{"formula": "Zr2Zn", "space_group": "I4/mmm", "property": "optical response and colour of a metal", "method": {"name": "r²SCAN", "program": "dft", "known_error": "In our tests on 21 metals, its reflectance near 633 nm missed the measured one by 4 percentage points in the median, but by 19 to 28 in copper, TiN and AuAl₂, and in an earlier test by 38 in VN."}, "notes": ["The spectrum is that of independent particles, without local fields or spin–orbit coupling. The free electrons' damping isn't calculated, but taken as 0.1 eV. The transitions between bands are smeared by 0.1 eV, and their lifetimes, which would smooth peaks and dips, are left out.", "A reflectance is a flat surface's at normal incidence, and the colour is that of its mirror reflection in daylight. They and ε are means over polarisations. The film is free-standing and has that mean ε, and the sunlight is AM1.5G. The sphere is far smaller than the wavelength, and a value for a range is a mean over photon energy. The dip is the lowest clear local minimum from 390 to 750 nm, and its place is only rough.", "The lowest plasmon is taken as the first energy at which ε₁ rises through zero with an ε₂ under 2, or under 5 if that zero is sharp. The strongest peak of energy loss can lie far higher. Over 8 eV ε₁ often grazes zero, so the plasmon can be many eV wide, and another zero could have counted. Its energy hasn't been tested against measurement."], "structure": {"cell": {"a": 3.289, "c": 11.32}, "sites": [["Zr", "4e", 0, 0, 0.3439], ["Zn", "2a", 0, 0, 0]], "relaxed_in": "r²SCAN", "starting_structure": "a calculated one from the Materials Project"}, "values": {"unscreened_plasma_energy_of_free_electrons_eV": 4.08, "least_unscreened_plasma_energy_over_polarisations_eV": 3.44, "polarisation_of_plasmon_and_onset": "across c", "lowest_plasmon_eV": 15.49, "interband_onset_eV": null, "reflectance_percent": {"450 nm": 57, "550 nm": 56, "633 nm": 55, "650 nm": 56}, "permittivity_at_633_nm": {"ε1": 1.1, "ε2": 23}, "dip_in_reflectance": {"wavelength_nm": 490, "reflectance_percent": 52}, "interband_ε2": {"0.5 eV": 21, "0.75 eV": 35, "1 eV": 30, "1.25 eV": 28, "1.5 eV": 27, "2 eV": 22, "3 eV": 15, "5 eV": 8.2}, "colour_CIELAB": {"L*": 79, "a*": 1, "b*": -1, "C*": 1}, "sunlight_absorbed_by_an_opaque_piece_percent": 43, "daylight_through_a_10_nm_film_percent": 20, "width_of_hyperbolic_range_eV": 0.0, "absorption_of_a_small_sphere_in_water_um2_per_um3": {"400 to 700 nm": 13, "700 to 1350 nm": 4.5}, "mean_interband_ε2_from_800_to_2500_nm": 29}, "ground_state": {"method": "r²SCAN", "program": "dft", "energy_above_hull_meV_per_atom": 18, "magnetic_order": "none"}, "notes_on_the_results": {"notes": ["The free electrons' plasma energy is 4.08 eV (4.4 across c and 3.4 along c). The plasmon is given for light polarised across c, where the crystal conducts best. That polarisation's ε₁ first rises through zero at 0.65 eV, but with an ε₂ of 32 that is too damped to count as a plasmon. The lowest zero that is sharp, or has little loss, is the plasmon at 15.49 eV.", "Up to 8 eV, the mean ε₂ of the transitions between bands has local peaks of 39 at 0.8 eV and 5.9 at 7.3 eV. For light polarised across c, the ε₂ of the transitions between bands is already over 1 at 0.3 eV, the lowest energy that is looked at, so no onset is given. A clear window, in which it stays under 1 just above the plasmon, is looked for only where the plasmon lies under 5 eV.", "At 633 nm, by axis, ε is 2.6 + 23i across c and −1.7 + 22i along c. Depending on the polarisation, it reflects 54% across c and 56% along c, a contrast of 2 points.", "The absorption of a small sphere of it in water has no strong, clear peak between 0.5 and 5 eV, but rises to 64 μm² per μm³ by 5 eV. The sphere's plasmon needs ε₁ near −3.5 and a small ε₂.", "From 1.57 eV to 2.27 eV, ε₁ is negative for one polarisation and positive for another, and that is the widest of several such stretches. But to count as hyperbolic it has to be larger in size than ε₂ in both, and no such range is 0.05 eV wide. Within that stretch it comes nearest at 1.93 eV, where ε is 2.1 + 24i across c and −2.0 + 22i along c."]}, "run_times": {"this_property": ["r²SCAN single point with independent-particle optics (3 atoms, 1,125 k-points, 29 empty bands): 66 s on 4 vCPUs (AMD EPYC)."]}}